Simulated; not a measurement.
{"title": "Selective deposition: binding and first reactions of WCl₅ [tungsten pentachloride] on amorphous HfO₂ with 6.7 OH per nm²", "notation": "A star marks what is bound to the surface.", "series": [{"series": "Selective deposition: WCl₅ [tungsten pentachloride] on each surface", "what_changes": "the surface"}, {"series": "Selective deposition: each precursor on amorphous HfO₂ with 6.7 OH per nm²", "what_changes": "the precursor"}], "method": {"slab": "The slab was cut from a glass that the learned potential PET-MAD-S 1.6 quenched from the melt, and that r²SCAN+rVV10 relaxed to zero stress. Its lower part is held, and carries three split water molecules. That potential placed the water, and annealed the slab, and r²SCAN+rVV10 then chose among several forms. For this record DFT relaxed all but the 49 held atoms of the slab's 105 (Hf₂₈H₁₄O₆₃), in a periodic cell of 11.05 by 10.82 Å at 92° (1.19 nm²) that is 32.5 Å high.", "dft": "Plane-wave PAW DFT, with a cutoff of 540 eV (around which the plane waves fade out), the Γ point alone, Gaussian smearing of 0.01 eV and a dipole correction. Each gas is one molecule in a box, at the same cutoff. Structures were converged on r²SCAN+rVV10's own forces, to 0.03 eV/Å unless a doubt says otherwise, by our optimiser, in which a learned potential only chooses the next point. Each energy is then a single point with a search for lower electronic states, magnetic ones included. The values in HSE06-D3(BJ), optB88-vdW, rev-vdW-DF2 and ωB97M-V are such single points on r²SCAN+rVV10's structures, and not those methods' own minima or saddles.", "search_for_poses": "Poses of the whole molecule were proposed by the learned potential PET-MAD-S 1.6.0 and another learned potential, from 208 starts and by brief heating. DFT relaxed 7 of the lowest. The bound state is the lowest that stayed whole, of those and of the reactions' own starts, and a lower one may exist.", "search_for_reactions": "The sorts of reaction were chosen by rule, from the molecule's groups and the face's sites. Each was searched with the potential PET-MAD (PET-MAD-S 1.6, learned from r²SCAN without spin), with D3(BJ) added, from many docked starts at a few sites of each kind and from the lowest poses, by climbing from half-made bonds and by driving them. A second search with a learned potential proposed further paths. DFT followed the likeliest paths of the likeliest sorts, going by their tops and by how firmly their products are held. A product is its own path's, and a lower one may lie at another site. A saddle has a negative curvature in DFT, and was followed down on both sides. No barrier was searched for between the gas, the bound state and a path's own start, unless its outcome or doubts say so. A lower path, or another reaction altogether, may exist.", "warnings": "The optimiser's points go through the program's interface for dynamics, which can warn of a trajectory's energy whenever the search jumps to an unrelated structure. A real change of electronic state at a given structure shows against its single point, and is then listed as a doubt.", "states": "All of these are r²SCAN+rVV10's, unless a key names another method. An atom's number is its place in the cell, and a bonded neighbour is any atom within about 1.3 times the sum of the covalent radii, which at a saddle can be a mere contact. Energies count from the surface before the step, with any arriving gas far away. An imaginary wavenumber is from DFT's curvature along a direction that the optimiser's model gave, so its size is a lower limit. Atoms' moments are Hirshfeld's. A slab's gap and edges are those of the whole thin slab at its k-points, surface states and underside included, so they aren't the material's own. Where a molecule has no bound empty level, its LUMO is a state of its box. The dipole is the whole cell's, and is positive where its positive end is on top. Lists of vibrations hold the other atoms still, and so can give a smaller imaginary one. Positions are those of the molecule and the atoms that hold it, with the vacuum along +z."}, "known_errors": ["This method's transition states missed our check against measurements: r²SCAN+rVV10 put 18 of 19, mostly of small molecules on silicon and metals, lower against the gas than experiments do, and was off by 0.38 eV on average (76% of their mean size, or 3.7 decades in a rate at 250 °C), and rev-vdW-DF2 by 0.30 eV (59%). A second check judged r²SCAN+rVV10's mean errors by pass marks that we fixed beforehand. Its measurements are mostly of small molecules, and its desorptions mostly of weakly bound ones, near 200 K. The 55 free-energy barriers to desorption from metals were 22% off, mostly too high, which passes, but is no better than guessing one value for all (rev-vdW-DF2 was 30% off, mostly too low, and misses). Without Au and Ag r²SCAN+rVV10's error is 32%, which would miss. The 31 on bare oxides and graphite were 18% off, which passes (rev-vdW-DF2 was 29% off, and misses). The 20 prefactors of desorption were 1.5 decades off, mostly too high, which only just passes, but is no better than guessing one value for all. The 16 free-energy barriers to a first reaction on metals were 26% off, mostly too low, which misses (rev-vdW-DF2 was 26% off, mostly too low, and misses). The 14 free-energy barriers to a layer's decomposition on metals were 51% off, mostly too high, which misses, and is no better than guessing one value for all (rev-vdW-DF2 was 50% off, and misses). The worst was four times too high, in a perfect layer that left its fragments no free site, and 3 more layers gave no value. The 10 chances that a precursor reacts at a collision were 4.2 decades off, too high in 8, which misses, and is no better than guessing one value for all (rev-vdW-DF2 was 4.0 decades off, too high in 8, and misses). About half of those references are our estimates from the dose that saturates a face, whereas the calculation is for its best site. The 12 chances that H₂ or CH₄ reacts at a collision with a metal were 1.6 decades off, too high in 12, which passes (rev-vdW-DF2 was 1.0 decades off, too high in 10, and passes). The 43 full layers' densities were 27% off, which misses. On metals the outcome was right for 42 of 43 molecules that react on heating, and 18 of 27 that leave whole, which misses. Another 5 of its slowest cases hadn't ended. No rate was checked for a precursor of Mo, Ru or Hf, on a native oxide, or for any precursor on a layer.", "In r²SCAN+rVV10, 39 bound states moved by 0.02 eV on average (1% of the binding), and by 0.2 eV at most. The tops of 34 fastest reactions moved by 0.11 eV (11% of the barrier): four were lower by 0.1 to 0.5 eV, and three were higher, the worst by 0.8 and 1.2 eV. Once a slower reaction's top fell by 0.5 eV, which made it the fastest. Both searches share their potentials and their rules for sites, so they can miss the same path.", "Outside the rates, energies are electronic ones, extrapolated to no smearing, with no zero-point, thermal or entropy terms and no spin–orbit coupling. They hold for this slab and coverage, and the slab's size wasn't varied for this case.", "The face is one ideal slab, without steps, defects or impurities other than any that its description names, and it carries one such molecule in each cell.", "These are calculated steps on ideal slabs, and no forecast of whether or where a film grows, even where the methods agree. A rule that we built on such steps called 22 of 50 published cases of selective deposition rightly (44%), where always saying “no selectivity” gets 25."], "doubts": ["This is one patch of 1.2 nm² of one glass, whose sites differ from each other and from other patches'.", "Some of these results are doubtful; see the notes after them."], "binding": {"value": {"quantity": "adsorption energy, which is negative where it binds. With its sign turned it's the barrier to desorption, if none lies in the way of adsorption", "eV": {"r²SCAN+rVV10": -3.05, "HSE06-D3(BJ)": -3.24, "optB88-vdW": -2.83, "rev-vdW-DF2": -2.57, "ωB97M-V": -3.22}, "agreement": "The slab's 5 methods with dispersion agree on the sign, and span 0.67 eV, or 22% of r²SCAN+rVV10's value."}, "relaxed_poses_above_the_lowest_in_r²SCAN+rVV10_eV": "0.00, 0.00, 0.23, 0.23, 0.34, 0.72, 1.25 (it reacted). These are the relaxations' own energies, before any search for a lower magnetic state.", "held_by": "1 bond between its W and the face's O, 2 bonds between its Cl and the face's Hf and 2 hydrogen bonds between its Cl and the face's H", "shortest_distances_Å": {"its W to the face's O": 1.79, "its Cl to the face's Hf": 2.73, "its Cl to the face's H": 2.26}, "its_most_stretched_bond": "W–Cl, by 13%", "states": {"the surface alone": {"bonded_neighbours_Å": {"Hf74": "O66 1.99, O51 2.01, O58 2.01, O72 2.13, O82 2.20, O77 2.26", "O77": "H105 0.98, Hf73 2.09, Hf74 2.26"}, "bader_charges_e": {"Hf74": 2.74, "O77": -1.33}, "gap_eV": {"r²SCAN+rVV10": 4.29, "HSE06-D3(BJ)": 5.31}, "band_edges_from_the_vacuum_eV": {"r²SCAN+rVV10": {"highest_filled": -5.69, "lowest_empty": -1.4}, "HSE06-D3(BJ)": {"highest_filled": -6.39, "lowest_empty": -1.07}}, "dipole_e_Å": 0.45}, "the free molecule": {"bonded_neighbours_Å": {"W106": "Cl111 2.23, Cl110 2.23, Cl108 2.24, Cl107 2.31, Cl109 2.31", "Cl107": "W106 2.31"}, "bader_charges_e": {"W106": 2.25, "Cl107": -0.49}, "moments_muB": {"molecule": 1.0, "W106": 0.74}, "homo_lumo_gap_eV": {"r²SCAN+rVV10": 0.53, "HSE06-D3(BJ)": 1.55}}, "the bound molecule": {"bonded_neighbours_Å": {"O77": "W106 1.79, Hf73 2.16", "W106": "O77 1.79, Cl108 2.31, Cl110 2.32, Cl109 2.35, Cl107 2.47, Cl111 2.51", "Cl107": "W106 2.47, Hf74 2.73"}, "bader_charges_e": {"Hf74": 2.69, "O77": -1.09, "W106": 2.43, "Cl107": -0.63, "sum over the atoms from the gas": -0.49}, "moments_muB": {"cell": 1.0, "W106": 0.78}, "gap_eV": {"r²SCAN+rVV10": 1.46, "HSE06-D3(BJ)": 2.54}, "dipole_e_Å": -0.08}}, "vibrations": {"method": "r²SCAN+rVV10, harmonic, with imaginary wavenumbers written as negative", "moving_atoms": "H2Cl5O2W", "zero_point_energy_less_the_reactants_eV": 0.03, "wavenumbers_per_cm": [3610, 2721, 1674, 939, 816, 803, 453, 419, 396, 366, 338, 315, 293, 264, 250, 246, 209, 202, 177, 161, 153, 135, 124, 110, 94, 79, 71, 57, 42, 27]}, "positions_Å": "O51 3.50 13.62 14.66; O58 4.15 11.00 14.56; O66 6.17 12.62 15.06; O72 5.28 14.40 16.72; Hf73 7.59 11.04 15.21; Hf74 4.39 12.46 15.97; O77 6.23 10.42 16.77; O82 3.05 10.82 16.63; O97 2.67 14.10 17.02; W106 6.65 10.57 18.50; Cl107 4.80 12.20 18.65; Cl108 7.30 11.42 20.54; Cl109 8.49 9.11 18.44; Cl110 5.24 8.94 19.37; Cl111 8.15 12.36 17.56"}, "notes_on_the_binding": ["HSE06-D3(BJ)'s values are less sure, since the program warned of the bound molecule (dispersion reference change)."], "reactions": [{"sort": "scission of its W–Cl bond", "equation": "WCl₅ → WCl₄* + Cl*", "reacting_bonds": {"where_the_path's_search_began": "with the molecule's W brought to an OH bonded to one Hf, and its Cl to a Hf atom bonded to six O, across the bond between those", "bonds_to_form": ["W106–O100", "Cl107–Hf71"], "bonds_to_break": ["W106–Cl107"], "bonds_free_to_break_or_stay": ["O100–Hf71"]}, "outcome": "One saddle was found on the path. At the path's start a proton had already moved. Driven back in DFT, that met no clear barrier.", "doubts": ["Some of these results are doubtful; see the notes after them."], "values": [{"quantity": "barrier, from the bound molecule to the highest saddle", "eV": {"r²SCAN+rVV10": 0.38, "HSE06-D3(BJ)": 0.25, "optB88-vdW": 0.37, "rev-vdW-DF2": 0.32, "ωB97M-V": 0.41}, "agreement": "The slab's 5 methods with dispersion span 0.16 eV, or 42% of r²SCAN+rVV10's value."}, {"quantity": "energy of the highest saddle, from the reactants apart", "eV": {"r²SCAN+rVV10": -2.67, "HSE06-D3(BJ)": -2.98, "optB88-vdW": -2.46, "rev-vdW-DF2": -2.25, "ωB97M-V": -2.81}, "agreement": "The slab's 5 methods with dispersion agree on the sign, and span 0.73 eV, or 27% of r²SCAN+rVV10's value."}, {"quantity": "reaction energy with all the products on the surface, from the reactants apart", "eV": {"r²SCAN+rVV10": -3.51, "HSE06-D3(BJ)": -3.94, "optB88-vdW": -3.3, "rev-vdW-DF2": -3.05, "ωB97M-V": -3.77}, "agreement": "The slab's 5 methods with dispersion agree on the sign, and span 0.89 eV, or 25% of r²SCAN+rVV10's value."}], "states": [{"state": "the path's start", "is": "a minimum", "energy_eV": -2.82, "lengths_Å": {"W106–O100": 1.79, "Cl107–Hf71": 4.5, "W106–Cl107": 2.54, "O100–Hf71": 2.06}, "bonded_neighbours_Å": {"Hf71": "O80 2.03, O56 2.06, O100 2.06, O70 2.11, O61 2.11, O67 2.16", "O100": "W106 1.79, Hf71 2.06", "W106": "O100 1.79, Cl108 2.30, Cl109 2.32, Cl111 2.39, Cl110 2.41, Cl107 2.54", "Cl107": "W106 2.54"}, "bader_charges_e": {"Hf71": 2.73, "O100": -1.09, "W106": 2.45, "Cl107": -0.66, "sum over the atoms from the gas": -0.48}, "moments_muB": {"W106": 0.78}, "gap_eV": {"r²SCAN+rVV10": 1.44, "HSE06-D3(BJ)": 2.51}, "dipole_e_Å": -0.6, "other_bonds_since_the_reactants": "H101–O103 formed, and O100–H101 parted"}, {"state": "the saddle", "is": "a saddle", "energy_eV": -2.67, "lengths_Å": {"W106–O100": 1.76, "Cl107–Hf71": 3.43, "W106–Cl107": 2.66, "O100–Hf71": 2.14}, "angles_deg": {"Cl107–W106–O100": 76, "Hf71–O100–W106": 140, "W106–Cl107–Hf71": 73, "O100–Hf71–Cl107": 55}, "imaginary_wavenumber_per_cm": 46, "bonded_neighbours_Å": {"Hf71": "O80 2.03, O56 2.07, O70 2.11, O61 2.12, O100 2.14, O67 2.15", "O100": "W106 1.76, Hf71 2.14", "W106": "O100 1.76, Cl109 2.29, Cl108 2.31, Cl111 2.40, Cl110 2.41, Cl107 2.66", "Cl107": "W106 2.66"}, "bader_charges_e": {"Hf71": 2.74, "O100": -1.04, "W106": 2.42, "Cl107": -0.69, "sum over the atoms from the gas": -0.54}, "moments_muB": {"W106": 0.79}, "gap_eV": {"r²SCAN+rVV10": 1.63, "HSE06-D3(BJ)": 2.71}, "dipole_e_Å": -0.5, "other_bonds_since_the_reactants": "Hf69–Cl111 and H101–O103 formed, and O100–H101 parted"}, {"state": "the path's end", "is": "a minimum", "energy_eV": -3.51, "lengths_Å": {"W106–O100": 1.7, "Cl107–Hf71": 2.56, "W106–Cl107": 4.31, "O100–Hf71": 2.41}, "bonded_neighbours_Å": {"O100": "W106 1.70, Hf71 2.41", "W106": "O100 1.70, Cl111 2.32, Cl108 2.32, Cl110 2.35, Cl109 2.37", "Cl107": "Hf71 2.56"}, "bader_charges_e": {"Hf71": 2.71, "O100": -0.93, "W106": 2.37, "Cl107": -0.71, "sum over the atoms from the gas": -0.64}, "moments_muB": {"W106": 0.77}, "gap_eV": {"r²SCAN+rVV10": 1.72, "HSE06-D3(BJ)": 2.74}, "dipole_e_Å": -0.15, "other_bonds_since_the_reactants": "H101–O103 formed, and O100–H101 parted"}], "vibrations_at_its_top": {"method": "r²SCAN+rVV10, harmonic, with imaginary wavenumbers written as negative", "moving_atoms": "H3Cl5O2W", "zero_point_energy_less_the_reactants_eV": 0.05, "wavenumbers_per_cm": [3343, 3251, 3192, 1655, 893, 890, 789, 752, 646, 552, 447, 383, 362, 349, 323, 294, 289, 264, 207, 185, 173, 169, 159, 149, 136, 123, 108, 95, 70, 53, 37, 22, -41]}, "positions_Å": {"the saddle": "O56 6.78 6.83 13.46; O61 8.27 4.72 14.78; O67 7.84 8.69 14.95; Hf69 10.17 8.62 14.84; O70 5.78 5.49 15.84; Hf71 7.51 6.60 15.39; O80 9.53 6.80 15.47; O100 7.97 6.20 17.43; W106 8.31 7.06 18.93; Cl107 6.02 8.11 18.08; Cl108 7.93 8.49 20.71; Cl109 10.37 6.23 19.48; Cl110 7.31 5.27 20.21; Cl111 9.37 8.89 17.80", "the path's end": "O56 6.79 6.85 13.50; O61 8.27 4.74 14.74; O67 7.92 8.73 14.89; O70 5.83 5.38 15.81; Hf71 7.47 6.64 15.42; O80 9.50 6.84 15.58; O100 8.12 5.43 17.40; W106 8.91 4.60 18.64; Cl107 6.41 7.88 17.39; Cl108 8.35 5.91 20.47; Cl109 9.82 2.78 17.43; Cl110 7.41 3.03 19.55; Cl111 11.09 5.35 18.92"}, "notes_on_the_results": {"doubts": ["By the path's start, O100–H101 parted too. The energies include that."]}}, {"sort": "exchange of its Cl with the face's O–H", "equation": "O–H* + WCl₅ → O–WCl₄* + HCl", "reacting_bonds": {"where_the_path's_search_began": "at an OH bonded to one Hf, with the proton of a neighbour, an OH bonded to one Hf", "bonds_to_form": ["H104–Cl108", "W106–O100"], "bonds_to_break": ["O103–H104"], "pairs_that_the_search_drew_together": ["H101–O103"], "bonds_free_to_break_or_stay": ["W106–Cl108", "O100–H101"]}, "outcome": "One saddle was found on the path. The product has a lower form, which a learned potential found and DFT relaxed, and the way to it wasn't calculated.", "doubts": ["Some of these results are doubtful; see the notes after them."], "values": [{"quantity": "barrier, from the bound molecule to the highest saddle", "eV": {"HSE06-D3(BJ)": 0.79, "optB88-vdW": 0.81, "rev-vdW-DF2": 0.8, "ωB97M-V": 0.94}}, {"quantity": "energy of the highest saddle, from the reactants apart", "eV": {"HSE06-D3(BJ)": -2.45, "optB88-vdW": -2.02, "rev-vdW-DF2": -1.77, "ωB97M-V": -2.28}}, {"quantity": "reaction energy with all the products on the surface, from the reactants apart", "eV": {"r²SCAN+rVV10": -2.07, "HSE06-D3(BJ)": -2.48, "rev-vdW-DF2": -1.8, "ωB97M-V": -2.31}}, {"quantity": "reaction energy with the by-product in the gas, from the reactants apart", "eV": {"r²SCAN+rVV10": -1.59, "HSE06-D3(BJ)": -1.96, "optB88-vdW": -1.53, "rev-vdW-DF2": -1.37, "ωB97M-V": -1.82}, "agreement": "The slab's 5 methods with dispersion agree on the sign, and span 0.59 eV, or 37% of r²SCAN+rVV10's value."}, {"quantity": "the same, with the product in its settled form", "eV": {"r²SCAN+rVV10": -2.33, "HSE06-D3(BJ)": -2.54, "optB88-vdW": -2.14, "rev-vdW-DF2": -1.97, "ωB97M-V": -2.57}, "agreement": "The slab's 5 methods with dispersion agree on the sign, and span 0.60 eV, or 26% of r²SCAN+rVV10's value."}, {"quantity": "desorption energy of the by-product, which includes the surface's relaxation afterwards, with no barrier searched for", "eV": {"r²SCAN+rVV10": 0.48, "HSE06-D3(BJ)": 0.52, "optB88-vdW": 0.52, "rev-vdW-DF2": 0.43, "ωB97M-V": 0.49}, "agreement": "The slab's 5 methods with dispersion agree on the sign, and span 0.09 eV, or 19% of r²SCAN+rVV10's value."}], "notes": ["HSE06-D3(BJ)'s values are less sure, since the program warned of the settled product (dispersion reference change)."], "states": [{"state": "the saddle", "is": "a saddle", "lengths_Å": {"H104–Cl108": 1.3, "W106–O100": 1.72, "O103–H104": 2.57, "H101–O103": 0.96, "W106–Cl108": 4.14, "O100–H101": 3.18}, "angles_deg": {"O103–H104–Cl108": 130, "W106–Cl108–H104": 44, "Cl108–W106–O100": 58, "H101–O100–W106": 81}, "imaginary_wavenumber_per_cm": 128, "bonded_neighbours_Å": {"O100": "W106 1.72, Hf71 2.19", "H101": "O103 0.96", "O103": "H101 0.96, Hf55 1.95", "H104": "Cl108 1.30", "W106": "O100 1.72, Cl111 2.31, Cl110 2.31, Cl109 2.31, Cl107 2.36", "Cl108": "H104 1.30"}, "bader_charges_e": {"O100": -1.01, "H101": 0.6, "O103": -1.26, "H104": 0.35, "W106": 2.39, "Cl108": -0.34}, "moments_muB": {"W106": 0.76}, "gap_eV": {"r²SCAN+rVV10": 1.69, "HSE06-D3(BJ)": 2.71}, "dipole_e_Å": -0.06, "other_bonds_since_the_reactants": "Hf24–O51 formed, and O51–Hf55 parted"}, {"state": "the path's end", "is": "a minimum", "energy_eV": -2.07, "lengths_Å": {"H104–Cl108": 1.3, "W106–O100": 1.72, "O103–H104": 3.24, "H101–O103": 0.96, "W106–Cl108": 4.15, "O100–H101": 3.24}, "bonded_neighbours_Å": {"O100": "W106 1.72, Hf71 2.19", "H101": "O103 0.96", "O103": "H101 0.96, Hf55 1.94", "H104": "Cl108 1.30", "W106": "O100 1.72, Cl110 2.31, Cl109 2.31, Cl111 2.32, Cl107 2.35", "Cl108": "H104 1.30"}, "bader_charges_e": {"H101": 0.6, "O103": -1.26, "H104": 0.34, "W106": 2.39, "Cl108": -0.35}, "moments_muB": {"W106": 0.76}, "gap_eV": {"r²SCAN+rVV10": 1.7, "HSE06-D3(BJ)": 2.72}, "dipole_e_Å": -0.01, "other_bonds_since_the_reactants": "Hf24–O51 formed, and O51–Hf55 parted"}, {"state": "the surface after the step", "is": "a minimum", "lengths_Å": {"W106–O100": 1.73, "H101–O103": 0.96, "O100–H101": 3.21}, "bonded_neighbours_Å": {"O100": "W106 1.73, Hf71 2.17", "H101": "O103 0.96", "O103": "H101 0.96, Hf55 1.94", "W106": "O100 1.73, Cl111 2.29, Cl110 2.31, Cl109 2.32, Cl107 2.37"}, "bader_charges_e": {"O100": -1.02, "H101": 0.6, "O103": -1.26, "W106": 2.39}, "moments_muB": {"W106": 0.76}, "gap_eV": {"r²SCAN+rVV10": 1.61, "HSE06-D3(BJ)": 2.71}, "band_edges_from_the_vacuum_eV": {"r²SCAN+rVV10": {"highest_filled": -5.68, "lowest_empty": -4.07}, "HSE06-D3(BJ)": {"highest_filled": -6.42, "lowest_empty": -3.71}}, "dipole_e_Å": -0.11, "other_bonds_since_the_reactants": "O51–Hf55 parted"}, {"state": "the settled product", "bonded_neighbours_Å": {"O100": "W106 1.77, Hf71 2.15", "H101": "O103 0.96", "O103": "H101 0.96, W106 2.11, Hf55 2.16", "W106": "O100 1.77, O103 2.11, Cl110 2.33, Cl109 2.34, Cl107 2.35, Cl111 2.49"}, "bader_charges_e": {"O100": -1.04, "H101": 0.6, "O103": -1.25, "W106": 2.5}, "moments_muB": {"W106": 0.78}, "gap_eV": {"r²SCAN+rVV10": 1.48, "HSE06-D3(BJ)": 2.59}, "dipole_e_Å": -0.35}], "notes_on_the_results": {"doubts": ["By the saddle, Hf24–O51 formed too. The energies include that.", "At the saddle none of the step's own bonds is clearly forming or breaking: each is either well beyond a bond's length or little changed by the unstable mode, in which H104 moves most. So it's either a very loose saddle or that of another motion on the way, such as a group's turning. Values that rest on it are this path's, and a better path may lie lower."]}}], "rates": {"about": "Rates are by transition-state theory, from each named method's energies on r²SCAN+rVV10's structures, with a value for each temperature. The spread is the range of the methods' logarithms. rev-vdW-DF2 and optB88-vdW are close kin, so their agreement shows little. Gases are ideal, with their translation, rigid rotation, symmetry number and spin. Calculated vibrations are r²SCAN+rVV10's harmonic ones, of the whole molecule and of the surface's light atoms that it engages. A small imaginary one counts as real, and any under 50 cm⁻¹ is raised to that. Estimated vibrations come from a rule of ours, which turns a gas's rigid motions into soft vibrations and is fitted to calculated ones, so their prefactors are only typical ones. On 919 calculated states, most of them outside that fit, it misses the free energy's thermal part by 12% on average (about 13-fold in a rate at 280 °C), and by far more with bulky ligands, so it's shifted to match a like calculated state where there is one. Every site is taken to cover 0.2 nm², to match the calculated one, to ignore its neighbours and to trap each molecule that strikes it while it's empty. Desorption follows from that by detailed balance. “At once” marks a constant over kT/h, about 10¹³ s⁻¹, where this theory fails and no spread is given. A reaction's rate is how fast an unreacted site is converted for good, if that were its only reaction. A product can fall back until its by-product leaves, or until a further step uses it up, which is assumed to take a second. Only the time that a site spends unreacted is counted, so a rate can exceed that step's. The rate includes the wait for a molecule, so it can't exceed the collisions, and methods that all reach that limit may still differ on the barrier. Tunnelling, other conformers and a weakly bound molecule's free gliding are left out, so the spread isn't the whole error. These are single steps on an ideal face, and not rates of growth.", "celsius": [150, 250, 350, 450], "gas_pressure_Pa": 10, "log10_collisions_with_a_site_per_second": [4.1, 4.1, 4.0, 4.0], "the_whole_molecule": {"vibrations": "calculated", "entropy_of_adsorption_J_per_mol_K_at_250_C_and_1_bar": -196, "desorption": {"log10_prefactor_per_second_at_250_C": 18.1, "log10_rate_constant_per_second": {"r²SCAN+rVV10": [-17.0, -10.3, -5.7, -2.5], "rev-vdW-DF2": [-11.3, -5.7, -1.9, 0.9], "optB88-vdW": [-14.3, -8.1, -3.9, -0.9], "HSE06-D3(BJ)": [-19.2, -12.1, -7.2, -3.7], "ωB97M-V": [-19.0, -11.9, -7.1, -3.6], "spread": [7.9, 6.4, 5.3, 4.6]}}, "log10_share_of_sites_taken_if_it_did_not_react": {"r²SCAN+rVV10": [0.0, 0.0, 0.0, 0.0], "rev-vdW-DF2": [0.0, 0.0, 0.0, 0.0], "optB88-vdW": [0.0, 0.0, 0.0, 0.0], "HSE06-D3(BJ)": [0.0, 0.0, 0.0, 0.0], "ωB97M-V": [0.0, 0.0, 0.0, 0.0], "spread": [0.0, 0.0, 0.0, 0.0]}}, "reactions": [{"equation": "WCl₅ → WCl₄* + Cl*", "note": "By r²SCAN+rVV10 at 350 °C its product mostly falls back, so its rate rests on the assumed further step, and would be higher if that is quicker.", "vibrations": "calculated", "over_its_transition_state_from_the_bound_molecule": {"log10_prefactor_per_second_at_250_C": 11.9, "log10_rate_constant_per_second": {"r²SCAN+rVV10": [7.4, 8.2, 8.8, 9.2], "rev-vdW-DF2": [8.1, 8.8, 9.3, 9.7], "optB88-vdW": [7.5, 8.3, 8.9, 9.3], "HSE06-D3(BJ)": [8.9, 9.5, 9.9, 10.1], "ωB97M-V": [7.0, 7.9, 8.6, 9.0], "spread": [1.9, 1.6, 1.3, 1.1]}}, "log10_reverse_rate_constant_per_second": {"r²SCAN+rVV10": [2.0, 3.9, 5.2, 6.1], "rev-vdW-DF2": [2.6, 5.5, 6.4], "optB88-vdW": [2.0, 3.9, 5.2, 6.1], "ωB97M-V": [0.6, 4.2]}, "log10_rate_of_first_reaching_its_product_per_site_per_second": {"r²SCAN+rVV10": [4.1, 4.1], "rev-vdW-DF2": [4.1, 4.1], "optB88-vdW": [4.1, 4.1], "HSE06-D3(BJ)": [4.1, 4.1], "ωB97M-V": [4.1, 4.1]}, "log10_rate_per_site_per_second_if_it_were_the_only_reaction": {"r²SCAN+rVV10": [4.1, 3.9, 3.5, 3.1], "rev-vdW-DF2": [4.1, 3.9, 3.6, 3.2], "optB88-vdW": [4.1, 3.9, 3.6, 3.1], "HSE06-D3(BJ)": [4.1, 4.1, 3.9], "ωB97M-V": [4.1, 4.1, 3.9, 3.6]}}, {"equation": "O–H* + WCl₅ → O–WCl₄* + HCl", "vibrations": "calculated and estimated", "over_its_transition_state_from_the_bound_molecule": {"log10_prefactor_per_second_at_250_C": 11.9, "log10_rate_constant_per_second": {"rev-vdW-DF2": [3.0, 4.7, 5.9, 6.7], "optB88-vdW": [2.9, 4.7, 5.8, 6.7], "HSE06-D3(BJ)": [3.1, 4.8, 6.0, 6.8], "ωB97M-V": [1.3, 3.4, 4.7, 5.7]}}, "log10_reverse_rate_constant_per_second": {"rev-vdW-DF2": [12.4], "optB88-vdW": [12.3], "HSE06-D3(BJ)": [12.3], "ωB97M-V": [12.3]}, "desorption_of_its_by_product": {"log10_rate_constant_per_second": {"r²SCAN+rVV10": ["at once", "at once"], "rev-vdW-DF2": ["at once", "at once", "at once"], "optB88-vdW": [11.6, "at once", "at once"], "HSE06-D3(BJ)": [11.7, "at once", "at once"], "ωB97M-V": [12.0, 12.9, "at once", "at once"]}}, "log10_chance_that_a_colliding_molecule_reacts_before_it_leaves": {"r²SCAN+rVV10": [0.0, 0.0, 0.0, 0.0], "rev-vdW-DF2": [0.0, 0.0, 0.0, 0.0], "optB88-vdW": [0.0, 0.0, 0.0, 0.0], "HSE06-D3(BJ)": [0.0, 0.0, 0.0, 0.0], "ωB97M-V": [0.0, 0.0, 0.0, 0.0], "spread": [0.0, 0.0, 0.0, 0.0]}, "log10_rate_per_site_per_second_if_it_were_the_only_reaction": {"optB88-vdW": [2.1, 3.9], "HSE06-D3(BJ)": [2.4], "ωB97M-V": [0.8, 3.2]}}]}, "notes_on_the_results": {"doubts": ["The face has rearranged under the bound molecule, in that 1 of its Hf–O and 1 of its O–H bonds parted. The binding includes that, and no barrier to it was searched for."]}, "run_times": ["placing of the adsorbate's starts, by geometry alone: 2 s on 4 vCPUs (Intel Xeon).", "relaxations with a learned potential, and not DFT, 2 runs (111 atoms): 2 to 35 s each on one shared H100.", "anneals by molecular dynamics, and relaxations with a learned potential, and not DFT, 3 runs (109 to 111 atoms): 13 to 31 s each on one shared H100.", "search for poses with the learned potential PET-MAD-S 1.6.0 and D3 (111 atoms): 983 s on 16 vCPUs (AMD EPYC).", "r²SCAN+rVV10 relaxation, with the learned potential PET-MAD choosing the steps, 13 runs (105 to 111 atoms): 46 to 1,206 s each on 16 vCPUs (AMD EPYC, Intel Xeon).", "r²SCAN+rVV10 single point, with a search for lower electronic states, 13 runs (105 to 111 atoms): 84 to 548 s each on 16 vCPUs (AMD EPYC, Intel Xeon).", "r²SCAN+rVV10 relaxation of a molecule in the DFT code, with the learned potential PET-MAD choosing the steps, 2 runs (2 to 6 atoms): 17 to 269 s each on 8 vCPUs (Intel Xeon).", "r²SCAN+rVV10 single point of a molecule in the DFT code, with a search for lower electronic states, 2 runs (2 to 6 atoms): 37 to 47 s each on 8 vCPUs (AMD EPYC, Intel Xeon).", "search for the step's paths with the learned potential PET-MAD and D3(BJ), 2 runs (111 atoms): 3,325 to 3,941 s each on 32 vCPUs (AMD EPYC).", "first guesses at the step's saddles with the learned potential PET-MAD and D3(BJ), 2 runs (111 atoms): 314 to 324 s each on 16 vCPUs (AMD EPYC).", "searches for saddles and their ends with a learned potential, and not DFT, 6 runs (111 atoms): 35 to 249 s each on one shared H100.", "turning groups about their bonds, with no energies, 2 runs: 2 s each on 4 vCPUs (AMD EPYC).", "checks of the proposed structures with the learned potential PET-MAD and D3(BJ), 2 runs (111 atoms): 550 to 1,533 s each on 8 vCPUs (AMD EPYC).", "r²SCAN+rVV10 search for saddles and their ends in the DFT code, with the learned potential PET-MAD choosing the steps, 2 runs (111 atoms): 2,027 to 3,678 s each on 32 vCPUs (AMD EPYC, Intel Xeon).", "rev-vdW-DF2 single point of a molecule in the DFT code, with a search for lower electronic states, 2 runs (2 to 6 atoms): 12 to 43 s each on 8 vCPUs (AMD EPYC).", "optB88-vdW single point of a molecule in the DFT code, with a search for lower electronic states, 2 runs (2 to 6 atoms): 11 to 40 s each on 8 vCPUs (AMD EPYC, Intel Xeon).", "HSE06-D3(BJ) single point of a molecule in the DFT code, with a search for lower electronic states (6 atoms): 82 s on 16 vCPUs (AMD EPYC).", "ωB97M-V single point of a molecule in the DFT code, with a search for lower electronic states (6 atoms): 211 s on 16 vCPUs (Intel Xeon).", "rev-vdW-DF2 single point, with a search for lower electronic states, 3 runs (105 to 111 atoms): 45 to 318 s each on 16 vCPUs (AMD EPYC, Intel Xeon).", "optB88-vdW single point, with a search for lower electronic states, 3 runs (105 to 111 atoms): 53 to 201 s each on 16 vCPUs (AMD EPYC, Intel Xeon).", "HSE06-D3(BJ) single point, with a search for lower electronic states (105 atoms): 22 s on one H200.", "ωB97M-V single point, with a search for lower electronic states (105 atoms): 43 s on one H200.", "rev-vdW-DF2 single points on 3 structures in the DFT code, with a search for lower electronic states (111 atoms): 347 s on 16 vCPUs (AMD EPYC).", "optB88-vdW single points on 3 structures in the DFT code, with a search for lower electronic states (111 atoms): 1,115 s on 16 vCPUs (Intel Xeon).", "HSE06-D3(BJ) single points on 3 structures in the DFT code, with a search for lower electronic states (111 atoms): 1,574 s on 16 vCPUs (AMD EPYC).", "ωB97M-V single points on 3 structures in the DFT code, with a search for lower electronic states (111 atoms): 4,992 s on 16 vCPUs (AMD EPYC).", "HSE06-D3(BJ) single point, with a search for lower electronic states, 2 runs (109 to 111 atoms): 895 to 1,030 s each on 16 vCPUs (Intel Xeon).", "ωB97M-V single point, with a search for lower electronic states, 2 runs (109 to 111 atoms): 3,172 to 4,748 s each on 16 vCPUs (Intel Xeon).", "HSE06-D3(BJ) single point of a molecule in the DFT code, with a search for lower electronic states (2 atoms): 17 s on 8 vCPUs (AMD EPYC).", "ωB97M-V single point of a molecule in the DFT code, with a search for lower electronic states (2 atoms): 29 s on 8 vCPUs (AMD EPYC).", "rev-vdW-DF2 single points on 4 structures in the DFT code, with a search for lower electronic states (111 atoms): 1,040 s on 16 vCPUs (Intel Xeon).", "optB88-vdW single points on 4 structures in the DFT code, with a search for lower electronic states (111 atoms): 759 s on 16 vCPUs (Intel Xeon).", "HSE06-D3(BJ) single points on 4 structures in the DFT code, with a search for lower electronic states (111 atoms): 1,844 s on 16 vCPUs (Intel Xeon).", "ωB97M-V single points on 4 structures in the DFT code, with a search for lower electronic states (111 atoms): 19,894 s on 16 vCPUs (Intel Xeon).", "r²SCAN+rVV10 force constants by finite differences in the DFT code, 9 runs (105 to 111 atoms): 341 to 1,563 s each on 16 vCPUs (AMD EPYC, Intel Xeon).", "r²SCAN+rVV10 force constants by finite differences in the DFT code (6 atoms): 351 s on 8 vCPUs (AMD EPYC).", "r²SCAN+rVV10 search for saddles and their ends in the DFT code, with the learned potential PET-MAD choosing the steps, 4 runs (111 atoms): 2,045 to 24,016 s each on 16 vCPUs (AMD EPYC, Intel Xeon)."]}